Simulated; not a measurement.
{"formula": "Ag4SF2", "space_group": "P2/m", "property": "band gap", "method": {"name": "HSE06, without phonons or spin–orbit coupling", "program": "dft", "known_error": "In our tests HSE06 closed several narrow gaps, of up to 0.3 eV, and an optical one of 0.75 eV. A zero can also be false where the real crystal has a lower symmetry."}, "notes": ["The calculation keeps the crystal's symmetry, so it could miss a gap that needs orbitals or charges to order, or atoms to pair.", "The remaining notes are on the crystal's structure and ground state.", "r²SCAN puts Cu's and Ag's filled d levels too high, so such a compound's gap is typically 0.6 to 1.1 eV too narrow, and can close."], "structure": {"cell": {"a": 6.164, "b": 3.444, "c": 6.342, "beta": 113.33}, "sites": [["Ag", "2m", 0.2718, 0, 0.7962], ["Ag", "2n", 0.324, 0.5, 0.1915], ["S", "1a", 0, 0, 0], ["F", "2n", 0.2852, 0.5, 0.5503]], "relaxed_in": "r²SCAN", "starting_structure": "a calculated one from the Alexandria database"}, "values": {"band_gap_eV": 0.0}, "ground_state": {"method": "r²SCAN", "program": "dft", "energy_above_hull_meV_per_atom": 85, "band_gap_eV": 0.0, "magnetic_order": "none"}, "run_times": {"this_property": ["HSE06 single point with band energies (7 atoms, 128 k-points, bands at 5 k-points): 19 s on 16 vCPUs (AMD EPYC).", "HSE06 single point (7 atoms, 128 k-points): 13 s on 16 vCPUs (AMD EPYC).", "Together these used 8.5 vCPU-minutes."]}}